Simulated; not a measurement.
{"formula": "FeCo14Ir", "space_group": "Amm2", "property": "plasma frequency and Fermi velocity", "method": {"name": "r²SCAN", "program": "The DFT code and BoltzTraP2 26.3.1", "known_error": "In our tests on 28 metals, its plasma frequencies missed the measured ones by 13% in the median and were mostly too high, most of all in the magnets Fe and FeSn, at 1.7 and 2.6 times the measured."}, "notes": ["BoltzTraP2 interpolated the bands from 1379 irreducible k-points. The sums over the Fermi surface are at 300 K, without spin–orbit coupling. The plasma frequency is Drude's, unscreened. All electrons are taken to have one mean free path λ, which isn't calculated. Correlations that make electrons heavier are left out.", "These are the figures of the magnetic order that is given, and can change much with that order.", "The remaining notes are on the crystal's structure and ground state.", "r²SCAN puts the magnetic metals Cr, Fe and Co too low in energy beside many of their compounds, so one that has been made can seem unstable, most of all where that element is among its competing phases.", "r²SCAN can give a metal moments that are too large, or that the real one lacks, and can choose the wrong order."], "values": {"plasma_frequency_eV": 4.83, "rms_fermi_velocity_1e5_m_per_s": 3.88, "resistivity_times_mean_free_path_1e-16_ohm_m2": 11.2, "lowest_plasma_frequency_eV": 4.78, "highest_plasma_frequency_eV": 4.89, "resistivity_times_mean_free_path_along_best_axis_1e-16_ohm_m2": 10.6, "resistivity_times_mean_free_path_along_worst_axis_1e-16_ohm_m2": 12.1, "spin_polarisation_of_current_percent": 60}, "structure": {"cell": {"a": 8.162, "b": 5.018, "c": 8.667}, "sites": [["Fe", "2a", 0, 0, 0], ["Co", "2b", 0.5, 0, 0.1646], ["Co", "2b", 0.5, 0, 0.6662], ["Co", "4c", 0.2518, 0, 0.8289], ["Co", "4c", 0.2498, 0, 0.3281], ["Co", "4d", 0, 0.2492, 0.25], ["Co", "4e", 0.5, 0.2492, 0.914], ["Co", "8f", 0.2591, 0.2507, 0.0823], ["Ir", "2a", 0, 0, 0.5008]], "relaxed_in": "r²SCAN", "starting_structure": "a calculated one from the Alexandria database"}, "ground_state": {"method": "r²SCAN", "program": "dft", "energy_above_hull_meV_per_atom": 42, "magnetic_order": "ferromagnetic"}, "notes_on_the_results": {"notes": ["The plasma frequency is 4.89 eV along b, 4.81 along c and 4.78 along a, with a root mean square of 4.83.", "The resistivity times λ is 10.6 × 10⁻¹⁶ Ω m² along b, 11.0 along a and 12.1 along c, with a harmonic mean of 11.2.", "The mean plasma frequency is 4.32 eV for the majority spin and 2.15 eV for the minority spin, which add in squares. In these sums the two spins have 0.14 and 0.52 states per eV and atom, with root-mean-square velocities of 7.59 and 1.94 × 10⁵ m/s. With one relaxation time, the current's spin polarisation is 60%, in favour of the majority spin."]}, "run_times": {"this_property": ["r²SCAN single point with band energies, 17 runs (16 atoms, 1,200 k-points, spin-polarised): from 81 s (bands at 229 k-points) to 7.1 min (bands at 160 k-points) on 16 vCPUs, summing to 54 min.", "BoltzTraP2, band interpolation and Boltzmann transport, 4 runs (16 atoms): from 26 s (25 bands, 207 irreducible k-points) to 42 s (26 bands, 1,379 irreducible k-points) on 4 vCPUs (AMD EPYC), summing to 2.1 min.", "Together these used 15 vCPU-hours."]}}